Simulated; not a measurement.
{"title": "Selective deposition: Cu(dmap)₂ [bis(1-dimethylamino-2-propoxo)copper] on a layer of the inhibitor SiMe₃(NMe₂) [(dimethylamino)trimethylsilane] on bare Ru(0001)", "layer": {"each_molecule_binds_by": "SiMe₃(NMe₂) → SiC₅H₁₄N* + ½ H₂", "molecules_in_the_full_cell": 3, "molecules_per_nm2": 1.9, "note": "The layer is taken as given here, whether or not it would form and last at a process's temperature."}, "notation": "A star marks what is bound to the surface, and an inhibitor's group is written as its formula in square brackets.", "series": [{"series": "Selective deposition: Cu(dmap)₂ [bis(1-dimethylamino-2-propoxo)copper] on a layer of SiMe₃(NMe₂) [(dimethylamino)trimethylsilane] on each surface", "what_changes": "the surface"}, {"series": "Selective deposition: each precursor on a layer of SiMe₃(NMe₂) [(dimethylamino)trimethylsilane] on bare Ru(0001)", "what_changes": "the precursor"}, {"series": "Selective deposition: Cu(dmap)₂ [bis(1-dimethylamino-2-propoxo)copper] on a layer of each inhibitor on bare Ru(0001)", "what_changes": "the inhibitor"}], "method": {"slab": "The slab was cut from the bulk crystal, with 4 atomic layers. The lowest 2 are held at the bulk's places. Its pattern was then repeated in a wider cell. Learned potentials proposed the layer's packing. For this record DFT relaxed all but the 50 held atoms of the slab's 163 (Ru₁₀₀Si₃C₁₅H₄₂N₃), in a periodic cell of 13.49 by 13.49 Å at 120° (1.57 nm²) that is 30 Å high. Those atoms and that height are the full layer's.", "dft": "Plane-wave PAW DFT, with a cutoff of 540 eV (around which the plane waves fade out), a 2×2 mesh of k-points shifted from Γ by 0.5 and 0.5 of a step, Gaussian smearing of 0.2 eV and a dipole correction. Each gas is one molecule in a box, at the same cutoff. Structures were converged on r²SCAN+rVV10's own forces, to 0.05 eV/Å, or at worst 0.1, unless a doubt says otherwise, by our optimiser, in which a learned potential only chooses the next point. Each energy is then a single point with a search for lower electronic states, magnetic ones included. The values in optB88-vdW and rev-vdW-DF2 are such single points on r²SCAN+rVV10's structures, and not those methods' own minima or saddles.", "search": "The structures were proposed by the potential PET-MAD (PET-MAD-S 1.6, learned from r²SCAN without spin), with D3(BJ) added. For binding, the whole precursor was dropped on the layer from up to 30 starts, and the lowest were briefly annealed with the layer. A reaction's own start counts as bound too, unless the potential's way in to it has a hump that would hinder it. A lower start behind such a hump is noted, or listed as a reaction if it binds by over 1.8 eV. Each search's energies count from the lowest, in DFT, of a few forms of the layer alone, among them any lower one that it had itself made. These reactions were searched, unless a note says otherwise: the sort that is fastest on the clean face and up to two others, at the roomiest places that the layer leaves, and the likeliest of a few sorts of attack on the inhibitor. For each, the precursor was lowered into the layer from up to 30 starts, held with its bonds half made, and annealed. The lowest structures were climbed to saddles, or scanned along those bonds. Where the top was low, the precursor was also drawn back out by stages, to look for a higher point on its way in. DFT then converged the best path's top and its products, but didn't follow the path between them. A saddle has a negative curvature in DFT along the reacting bonds, and may have soft unstable motions besides. Where none was reached, the top is a structure that springs held, without the springs' energy, which can lie above or below the true saddle. Where the way in has a top too, the values are for the one whose free energy at 500 K is estimated to be higher, and each rate takes whichever is higher by its own method and temperature. A second learned potential also annealed some of the best structures, and its structure is used where DFT found that clearly lower. A lower pose or path, or another reaction altogether, may exist.", "states": "All of these are r²SCAN+rVV10's, unless a key names another method. An atom's number is its place in the cell, and a bonded neighbour is any atom within about 1.3 times the sum of the covalent radii, which at a saddle can be a mere contact. Energies count from the surface before the step, with any arriving gas far away. Atoms' moments are Hirshfeld's. The dipole is the whole cell's, and is positive where its positive end is on top. The room above a site is the mean distance to the inhibitors' nearest heavy atom from points 1.5, 3 and 4.5 Å above it, each counted up to 6 Å. Positions are those of the precursor and the atoms that hold it, with the vacuum along +z.", "rates": "Rates are by transition-state theory, from each named method's energies on r²SCAN+rVV10's structures, with a value for each temperature. The spread is the range of the methods' logarithms. rev-vdW-DF2 and optB88-vdW are close kin, so their agreement shows little. Gases are ideal, with their translation, rigid rotation, symmetry number and spin. Estimated vibrations come from a rule of ours, which turns a gas's rigid motions into soft vibrations and is fitted to calculated ones, so their prefactors are only typical ones. On 919 calculated states, most of them outside that fit, it misses the free energy's thermal part by 12% on average (about 13-fold in a rate at 280 °C), and by far more with bulky ligands, so it's shifted to match a like calculated state where there is one. For a bulky precursor that is bonded or reacting on an insulator's layer, that shift instead comes from fits of ours to how tightly its structure is held, made on about 4,000 calculated states. With each face left out in turn, they miss those states' thermal part by 5% on average (about threefold in a rate at 250 °C). They're less sure in the most crowded states, and at a top that is no saddle. On a conductor's layer the same fits are used, and are less sure, since they were made on insulators. They're corrected there by half of their mean miss on the clean face, for that precursor or else for others. Every site is taken to cover 0.2 nm², to match the calculated one, to ignore its neighbours and to trap each molecule that strikes it while it's empty. Desorption follows from that by detailed balance. “At once” marks a constant over kT/h, about 10¹³ s⁻¹, where this theory fails and no spread is given. A reaction's rate is how fast an unreacted site is converted for good, if that were its only reaction. A product can fall back until its by-product leaves, or until a further step uses it up, which is assumed to take a second. Only the time that a site spends unreacted is counted, so a rate can exceed that step's. An H atom that splits off an arriving molecule on a metal is assumed not to return. The rate includes the wait for a molecule, so it can't exceed the collisions, and methods that all reach that limit may still differ on the barrier. Tunnelling, other conformers and a weakly bound molecule's free gliding are left out, so the spread isn't the whole error. These are single steps on an ideal face, and not rates of growth. An unbonded top on the way in has a loose molecule's estimate, plus 0.14 eV at 500 K, which is the mean excess of six such tops' own vibrations on oxides."}, "known_errors": ["This method's transition states missed our check against measurements: r²SCAN+rVV10 put 18 of 19, mostly of small molecules on silicon and metals, lower against the gas than experiments do, and was off by 0.38 eV on average (76% of their mean size, or 3.7 decades in a rate at 250 °C), and rev-vdW-DF2 by 0.30 eV (59%). A second check judged r²SCAN+rVV10's mean errors by pass marks that we fixed beforehand. Its measurements are mostly of small molecules, and its desorptions mostly of weakly bound ones, near 200 K. The 55 free-energy barriers to desorption from metals were 22% off, mostly too high, which passes, but is no better than guessing one value for all (rev-vdW-DF2 was 30% off, mostly too low, and misses). Without Au and Ag r²SCAN+rVV10's error is 32%, which would miss. The 31 on bare oxides and graphite were 18% off, which passes (rev-vdW-DF2 was 29% off, and misses). The 20 prefactors of desorption were 1.5 decades off, mostly too high, which only just passes, but is no better than guessing one value for all. The 16 free-energy barriers to a first reaction on metals were 26% off, mostly too low, which misses (rev-vdW-DF2 was 26% off, mostly too low, and misses). The 14 free-energy barriers to a layer's decomposition on metals were 51% off, mostly too high, which misses, and is no better than guessing one value for all (rev-vdW-DF2 was 50% off, and misses). The worst was four times too high, in a perfect layer that left its fragments no free site, and 3 more layers gave no value. The 10 chances that a precursor reacts at a collision were 4.2 decades off, too high in 8, which misses, and is no better than guessing one value for all (rev-vdW-DF2 was 4.0 decades off, too high in 8, and misses). About half of those references are our estimates from the dose that saturates a face, whereas the calculation is for its best site. The 12 chances that H₂ or CH₄ reacts at a collision with a metal were 1.6 decades off, too high in 12, which passes (rev-vdW-DF2 was 1.0 decades off, too high in 10, and passes). The 43 full layers' densities were 27% off, which misses. On metals the outcome was right for 42 of 43 molecules that react on heating, and 18 of 27 that leave whole, which misses. Another 5 of its slowest cases hadn't ended. No rate was checked for a precursor of Mo, Ru or Hf, on a native oxide, or for any precursor on a layer.", "The layer is one packing in a small periodic cell, on an ideal slab, and a missing molecule repeats in every cell. A real layer has a range of gaps, and boundaries and dirt, and can spread aside to make room. A co-reactant can also change it, as by hydrolysing a silane's remaining ligands. So these numbers don't say whether a real film grows. No barrier in a layer has been checked against a measurement.", "Forty cases on layers were searched again, from another seed and with twice the effort. In r²SCAN+rVV10, 76 bound states moved by 0.06 eV on average (5% of the binding), and three were lower by 0.2 to 0.9 eV. 126 reactions' tops moved by 0.15 eV (13% of their mean distance from the gas's level): 12 were lower by 0.2 to 1.3 eV, and 14 higher by 0.2 to 1.0. So the fastest rate at 250 °C moved over a hundredfold on 17 of 75 faces. Both searches share their potentials and their rules for sites, and can miss the same path.", "Outside the rates, energies are electronic ones, extrapolated to no smearing, with no zero-point, thermal or entropy terms and no spin–orbit coupling. They hold for this slab and coverage, and the slab's size wasn't varied for this case.", "These are calculated steps on ideal slabs, and no forecast of whether or where a film grows, even where the methods agree. A rule that we built on such steps called 22 of 50 published cases of selective deposition rightly (44%), where always saying “no selectivity” gets 25."], "on_the_full_layer": {"the_layer_alone": {"room_above_the_roomiest_site_Å": 3.2, "work_function_eV": 3.06, "dipole_e_Å": 1.83}, "binding": {"value": {"quantity": "adsorption energy of the whole precursor, which is negative where it binds", "eV": {"r²SCAN+rVV10": -0.78, "optB88-vdW": -0.98, "rev-vdW-DF2": -0.67}, "agreement": "The slab's 3 methods with dispersion agree on the sign, and span 0.31 eV, or 40% of r²SCAN+rVV10's value."}, "held_by": "no bond or hydrogen bond, going by distances", "shortest_distances_Å": {"its H to an inhibitor's H": 2.1}, "height_of_its_Cu_above_the_undisturbed_layer's_highest_heavy_atom_Å": 2.1, "bader_charge_of_the_bound_molecule_e": 0.0}, "reactions": [{"sort": "scission of one of its C–H bonds", "equation": "Cu(dmap)₂ → C₁₀H₂₃CuN₂O₂* + H*, by C–H scission", "outcome": "DFT converged a saddle, which in the learned potential leads from the whole precursor to the products.", "doubts": ["Some of these results are doubtful; see the notes after them."], "values": [{"quantity": "energy of the saddle, from the layer and the gas apart", "eV": {"r²SCAN+rVV10": 1.3, "optB88-vdW": 0.97, "rev-vdW-DF2": 1.3}, "agreement": "The slab's 3 methods with dispersion agree on the sign, and span 0.33 eV, or 25% of r²SCAN+rVV10's value."}, {"quantity": "barrier, from the bound precursor to the saddle", "eV": {"r²SCAN+rVV10": 2.09, "optB88-vdW": 1.95, "rev-vdW-DF2": 1.96}, "agreement": "The slab's 3 methods with dispersion span 0.14 eV, or 7% of r²SCAN+rVV10's value."}, {"quantity": "that top less the same reaction's on the clean face, each from its own reactants apart, in its own cell and at its own best site, which needn't be the same one", "eV": {"r²SCAN+rVV10": 5.09, "optB88-vdW": 4.27, "rev-vdW-DF2": 4.64}, "agreement": "The slab's 3 methods with dispersion agree on the sign, and span 0.82 eV, or 16% of r²SCAN+rVV10's value."}, {"quantity": "reaction energy with all the products on the surface, from the layer and the gas apart", "eV": {"r²SCAN+rVV10": -0.19, "optB88-vdW": -0.31, "rev-vdW-DF2": -0.05}, "agreement": "The slab's 3 methods with dispersion agree on the sign, and span 0.26 eV, or 137% of r²SCAN+rVV10's value."}], "states": [{"state": "the reaction's top", "energy_eV": 1.3, "lengths_Å": {"C170–H179": 1.58, "H179–Ru83": 1.7, "C170–Ru83": 2.31}, "height_of_its_Cu_above_the_undisturbed_layer's_highest_heavy_atom_Å": 0.9, "bonded_neighbours_Å": {"Ru83": "H179 1.70, C170 2.31, 9 Ru at 2.63 to 2.75", "C170": "H178 1.08, H180 1.10, N169 1.44, Ru83 2.31", "H179": "Ru83 1.70"}, "bader_charges_e": {"Ru83": 0.09, "C170": 0.19, "H179": -0.07}, "moments_muB": {"cell": 0.65, "Ru83": 0.0, "C170": 0.0, "H179": 0.0}, "work_function_eV": 3.07, "dipole_e_Å": 1.82}, {"state": "the products on the surface", "energy_eV": -0.19, "lengths_Å": {"C170–H179": 4.85, "H179–Ru83": 4.19, "C170–Ru83": 2.72}, "height_of_its_Cu_above_the_undisturbed_layer's_highest_heavy_atom_Å": 0.4, "bonded_neighbours_Å": {"Ru83": "N169 2.35, 9 Ru at 2.61 to 2.80", "C170": "H180 1.10, H178 1.15, N169 1.49, Ru87 2.13, Ru88 2.38", "H179": "Ru81 1.88, Ru82 1.89, Ru77 1.89"}, "bader_charges_e": {"Ru83": 0.13, "C170": 0.03, "H179": -0.27}, "moments_muB": {"cell": 0.58, "Ru83": 0.0, "C170": 0.0, "H179": 0.0}, "work_function_eV": 3.02, "dipole_e_Å": 1.86}], "notes_on_the_results": {"doubts": ["The search moved inhibitors by up to 2.8 Å across the face, and the energies include that. No barrier to those moves was calculated, so the layer may block more than this shows."]}}, {"sort": "scission of its Cu–dmap bond", "equation": "Cu(dmap)₂ → Cu(dmap)* + dmap*"}, {"sort": "an attack at the N that anchors the inhibitor, with a ligand going to the face's Ru", "equation": "[C₅H₁₄NSi]* + Cu(dmap)₂ → dmap* + [C₅H₁₄NSi]Cu(dmap)*"}], "rates": {"celsius": [150, 250, 350], "gas_pressure_Pa": 10, "log10_collisions_with_a_site_per_second": [4.2, 4.1, 4.1], "the_whole_molecule": {"vibrations": "estimated", "entropy_of_adsorption_J_per_mol_K_at_250_C_and_1_bar": -218, "desorption": {"log10_prefactor_per_second_at_250_C": 19.3, "arrhenius_activation_energy_eV_at_250_C": {"r²SCAN+rVV10": 0.67, "optB88-vdW": 0.87}, "log10_rate_constant_per_second": {"r²SCAN+rVV10": [11.3, 12.9, "at once"], "rev-vdW-DF2": [12.7, "at once", "at once"], "optB88-vdW": [9.0, 11.0, 12.3], "spread": [3.7, null, null]}}, "log10_share_of_sites_taken_if_it_did_not_react": {"r²SCAN+rVV10": [-7.1, -8.7, -9.8], "rev-vdW-DF2": [-8.5, -9.9, -10.7], "optB88-vdW": [-4.8, -6.8, -8.2], "spread": [3.7, 3.1, 2.5]}}, "reactions": [{"equation": "Cu(dmap)₂ → C₁₀H₂₃CuN₂O₂* + H*, by C–H scission", "note": "By r²SCAN+rVV10 at 350 °C its H could return within a second, so its rate holds only if that H is carried off.", "vibrations": "estimated", "over_its_transition_state_from_the_bound_molecule": {"log10_prefactor_per_second_at_250_C": 12.1, "log10_rate_constant_per_second": {"r²SCAN+rVV10": [-10.7, -6.4, -3.4], "rev-vdW-DF2": [-9.2, -5.2, -2.4], "optB88-vdW": [-9.1, -5.0, -2.3], "spread": [1.6, 1.4, 1.1]}}, "log10_rate_per_site_per_second_if_it_were_the_only_reaction": {"r²SCAN+rVV10": [-17.9, -15.1, -13.2], "rev-vdW-DF2": [-17.8, -15.0, -13.1], "optB88-vdW": [-13.8, -11.9, -10.5], "spread": [4.1, 3.2, 2.7]}}, {"equation": "Cu(dmap)₂ → Cu(dmap)* + dmap*"}, {"equation": "[C₅H₁₄NSi]* + Cu(dmap)₂ → dmap* + [C₅H₁₄NSi]Cu(dmap)*, where the inhibitor's group is in square brackets", "vibrations": "estimated", "over_its_transition_state_from_the_bound_molecule": {"log10_prefactor_per_second_at_250_C": 11.3, "log10_rate_constant_per_second": {"r²SCAN+rVV10": [-9.0, -5.1, -2.4], "rev-vdW-DF2": [-10.4, -6.3, -3.4], "optB88-vdW": [-9.4, -5.4, -2.7], "spread": [1.4, 1.2, 1.0]}}, "log10_rate_per_site_per_second_if_it_were_the_only_reaction": {"r²SCAN+rVV10": [-16.1, -13.8, -12.3], "rev-vdW-DF2": [-19.0, -16.1, -14.2], "optB88-vdW": [-14.1, -12.2, -10.9], "spread": [4.9, 3.9, 3.3]}}]}}, "on_the_layer_with_one_molecule_missing": {"the_layer_alone": {"room_above_the_roomiest_site_Å": 5.8, "work_function_eV": 3.49, "dipole_e_Å": 1.47}, "binding": {"value": {"quantity": "adsorption energy of the whole precursor, which is negative where it binds", "eV": {"r²SCAN+rVV10": -2.31, "optB88-vdW": -2.43, "rev-vdW-DF2": -2.03}, "agreement": "The slab's 3 methods with dispersion agree on the sign, and span 0.40 eV, or 17% of r²SCAN+rVV10's value."}, "held_by": "bonding of its O to the face's Ru and bonding of its Cu to the face's Ru", "shortest_distances_Å": {"its Cu to the face's Ru": 2.64, "its O to the face's Ru": 2.11}, "height_of_its_Cu_above_the_undisturbed_layer's_highest_heavy_atom_Å": -2.3, "bader_charge_of_the_bound_molecule_e": -0.5}, "reactions": [{"sort": "scission of one of its C–H bonds", "equation": "Cu(dmap)₂ → C₁₀H₂₃CuN₂O₂* + H*, by C–H scission", "outcome": "DFT converged a saddle, which in the learned potential leads from the whole precursor to the products. On the way in between the inhibitors, the potential found no hump that lay above both its own top of the reaction and a level 1.1 eV under the gas.", "values": [{"quantity": "energy of the saddle, from the layer and the gas apart", "eV": {"r²SCAN+rVV10": -1.45, "optB88-vdW": -1.5, "rev-vdW-DF2": -1.17}, "agreement": "The slab's 3 methods with dispersion agree on the sign, and span 0.33 eV, or 23% of r²SCAN+rVV10's value."}, {"quantity": "barrier, from the bound precursor to the saddle", "eV": {"r²SCAN+rVV10": 0.86, "optB88-vdW": 0.93, "rev-vdW-DF2": 0.87}, "agreement": "The slab's 3 methods with dispersion span 0.07 eV, or 8% of r²SCAN+rVV10's value."}, {"quantity": "that top less the same reaction's on the clean face, each from its own reactants apart, in its own cell and at its own best site, which needn't be the same one", "eV": {"r²SCAN+rVV10": 2.34, "optB88-vdW": 1.8, "rev-vdW-DF2": 2.17}, "agreement": "The slab's 3 methods with dispersion agree on the sign, and span 0.54 eV, or 23% of r²SCAN+rVV10's value."}, {"quantity": "reaction energy with all the products on the surface, from the layer and the gas apart", "eV": {"r²SCAN+rVV10": -2.99, "optB88-vdW": -2.86, "rev-vdW-DF2": -2.69}, "agreement": "The slab's 3 methods with dispersion agree on the sign, and span 0.30 eV, or 10% of r²SCAN+rVV10's value."}], "states": [{"state": "the reaction's top", "energy_eV": -1.45, "lengths_Å": {"C149–H158": 1.47, "H158–Ru82": 1.64, "C149–Ru82": 2.25}, "height_of_its_Cu_above_the_undisturbed_layer's_highest_heavy_atom_Å": -2.1, "bonded_neighbours_Å": {"Ru82": "H158 1.64, C149 2.25, 9 Ru at 2.65 to 2.76", "C149": "H157 1.10, H159 1.10, N148 1.48, Ru82 2.25", "H158": "Ru82 1.64"}, "bader_charges_e": {"Ru82": 0.03, "C149": 0.16, "H158": 0.0}, "work_function_eV": 3.05, "dipole_e_Å": 1.82}, {"state": "the products on the surface", "energy_eV": -2.99, "lengths_Å": {"C149–H158": 2.92, "H158–Ru82": 1.85, "C149–Ru82": 2.16}, "height_of_its_Cu_above_the_undisturbed_layer's_highest_heavy_atom_Å": -2.6, "bonded_neighbours_Å": {"Ru82": "H158 1.85, C149 2.16, 9 Ru at 2.64 to 2.76", "C149": "H159 1.10, H157 1.15, N148 1.49, Ru82 2.16, Ru83 2.42", "H158": "Ru82 1.85, Ru81 1.90, Ru77 1.91"}, "bader_charges_e": {"Ru82": 0.17, "C149": 0.06, "H158": -0.3}, "work_function_eV": 3.5, "dipole_e_Å": 1.43}], "positions_Å": {"the reaction's top": "Ru82 8.09 3.09 12.40; Ru87 6.75 5.42 12.35; Ru91 8.08 7.77 12.32; Ru96 6.71 10.11 12.31; Cu143 6.41 9.18 14.82; O144 7.61 7.83 14.37; C145 8.22 7.11 15.42; C146 9.58 7.68 15.75; C147 8.35 5.63 15.12; N148 7.15 4.98 14.56; C149 7.41 3.53 14.50; C150 5.98 5.24 15.42; H151 7.57 7.23 16.29; H152 10.21 7.64 14.85; H153 10.07 7.12 16.56; H154 9.48 8.72 16.06; H155 9.20 5.45 14.43; H156 8.61 5.12 16.06; H157 6.46 2.99 14.41; H158 8.73 3.27 13.90; H159 7.86 3.19 15.45; H160 5.74 6.31 15.40; H161 6.18 4.91 16.45; H162 5.13 4.70 15.01; O163 5.49 10.54 15.58; C164 4.99 10.35 16.88; C165 4.23 11.59 17.32; C166 6.08 10.05 17.90; N167 6.67 8.73 17.78; C168 7.89 8.65 18.56; C169 5.75 7.69 18.22; H170 4.28 9.50 16.90; H171 3.59 11.95 16.51; H172 3.60 11.39 18.20; H173 4.92 12.40 17.58; H174 5.68 10.20 18.93; H175 6.88 10.79 17.75; H176 8.35 7.67 18.45; H177 7.70 8.82 19.64; H178 8.60 9.41 18.22; H179 6.24 6.71 18.15; H180 4.86 7.67 17.59; H181 5.43 7.84 19.27"}}], "not_searched": ["No further reaction was searched, since in the learned potential the precursor reacts freely with the face itself."], "rates": {"celsius": [150, 250, 350], "gas_pressure_Pa": 10, "log10_collisions_with_a_site_per_second": [4.2, 4.1, 4.1], "the_whole_molecule": {"vibrations": "estimated", "entropy_of_adsorption_J_per_mol_K_at_250_C_and_1_bar": -226, "desorption": {"log10_prefactor_per_second_at_250_C": 19.8, "arrhenius_activation_energy_eV_at_250_C": {"r²SCAN+rVV10": 2.24, "rev-vdW-DF2": 1.96, "optB88-vdW": 2.35}, "log10_rate_constant_per_second": {"r²SCAN+rVV10": [-6.9, -1.8, 1.6], "rev-vdW-DF2": [-3.6, 0.9, 3.9], "optB88-vdW": [-8.3, -2.9, 0.7], "spread": [4.7, 3.8, 3.2]}}, "log10_share_of_sites_taken_if_it_did_not_react": {"r²SCAN+rVV10": [0.0, 0.0, 0.0], "rev-vdW-DF2": [0.0, 0.0, -0.2], "optB88-vdW": [0.0, 0.0, 0.0], "spread": [0.0, 0.0, 0.2]}}, "reactions": [{"equation": "Cu(dmap)₂ → C₁₀H₂₃CuN₂O₂* + H*, by C–H scission", "vibrations": "estimated", "over_its_transition_state_from_the_bound_molecule": {"log10_prefactor_per_second_at_250_C": 12.3, "arrhenius_activation_energy_eV_at_250_C": {"r²SCAN+rVV10": 0.76, "rev-vdW-DF2": 0.76, "optB88-vdW": 0.82}, "log10_rate_constant_per_second": {"r²SCAN+rVV10": [3.3, 5.0, 6.2], "rev-vdW-DF2": [3.2, 4.9, 6.1], "optB88-vdW": [2.5, 4.4, 5.6], "spread": [0.8, 0.6, 0.6]}}, "log10_reverse_rate_constant_per_second": {"r²SCAN+rVV10": [-6.3, -2.8, -0.4], "rev-vdW-DF2": [-6.1, -2.7, -0.3], "optB88-vdW": [-4.2, -1.1, 1.0], "spread": [2.1, 1.7, 1.4]}, "log10_chance_that_a_colliding_molecule_reacts_before_it_leaves": {"r²SCAN+rVV10": [0.0, 0.0, 0.0], "rev-vdW-DF2": [0.0, 0.0, 0.0], "optB88-vdW": [0.0, 0.0, 0.0], "spread": [0.0, 0.0, 0.0]}, "log10_rate_per_site_per_second": {"r²SCAN+rVV10": [3.2, 4.1, 4.1], "rev-vdW-DF2": [3.2, 4.1, 4.1], "optB88-vdW": [2.5, 3.9, 4.1], "spread": [0.7, 0.2, 0.0]}}]}}, "run_times": ["annealing of the layer with the learned potential PET-MAD and D3(BJ), 2 runs (142 to 163 atoms): 579 to 764 s each on 16 vCPUs (Intel Xeon).", "search for the precursor's poses on the layer with the learned potential PET-MAD and D3(BJ), 2 runs (181 to 202 atoms): 688 to 706 s each on 16 vCPUs (Intel Xeon).", "search for the precursor's reaction in the layer with the learned potential PET-MAD and D3(BJ), 4 runs (181 to 202 atoms): 1,599 to 5,657 s each on 16 vCPUs (AMD EPYC, Intel Xeon).", "r²SCAN+rVV10 relaxation of a molecule in the DFT code, with the learned potential PET-MAD choosing the steps (39 atoms): 122 s on 16 vCPUs (AMD EPYC).", "r²SCAN+rVV10 single point of a molecule in the DFT code, with a search for lower electronic states (39 atoms): 110 s on 16 vCPUs (Intel Xeon).", "r²SCAN+rVV10 relaxation, with the learned potential PET-MAD choosing the steps, 12 runs (181 to 202 atoms): 557 to 2,648 s each on 32 vCPUs (AMD EPYC, Intel Xeon).", "anneals by molecular dynamics, and relaxations with a learned potential, and not DFT, 10 runs (181 to 202 atoms): 120 to 197 s each on one shared H100.", "r²SCAN+rVV10 relaxation, with the learned potential PET-MAD choosing the steps, 11 runs (142 to 163 atoms): 132 to 2,012 s each on 16 vCPUs (AMD EPYC, Intel Xeon).", "r²SCAN+rVV10 single point, with a search for lower electronic states, 2 runs (142 to 163 atoms): 1,655 to 2,814 s each on 16 vCPUs (AMD EPYC).", "r²SCAN+rVV10 single point, with a search for lower electronic states, 11 runs (181 to 202 atoms): 453 to 2,626 s each on 32 vCPUs (AMD EPYC, Intel Xeon).", "r²SCAN+rVV10 search for a saddle in the DFT code, with the learned potential PET-MAD choosing the steps, 8 runs (181 to 202 atoms): 924 to 4,627 s each on 32 vCPUs (AMD EPYC, Intel Xeon).", "r²SCAN+rVV10 held relaxation, with the learned potential PET-MAD choosing the steps (202 atoms): 1,568 s on 32 vCPUs (Intel Xeon).", "rev-vdW-DF2 single point, with a search for lower electronic states, 8 runs (142 to 202 atoms): 692 to 3,481 s each on 16 vCPUs (AMD EPYC, Intel Xeon).", "optB88-vdW single point, with a search for lower electronic states, 9 runs (142 to 202 atoms): 852 to 2,116 s each on 16 vCPUs (AMD EPYC, Intel Xeon).", "rev-vdW-DF2 single point of a molecule in the DFT code, with a search for lower electronic states (39 atoms): 110 s on 16 vCPUs (Intel Xeon).", "optB88-vdW single point of a molecule in the DFT code, with a search for lower electronic states (39 atoms): 111 s on 16 vCPUs (Intel Xeon).", "rev-vdW-DF2 single point, with a search for lower electronic states, 5 runs (202 atoms): 463 to 676 s each on 32 vCPUs (AMD EPYC, Intel Xeon).", "optB88-vdW single point, with a search for lower electronic states, 4 runs (202 atoms): 473 to 798 s each on 32 vCPUs (AMD EPYC, Intel Xeon).", "a run of the DFT code that needed more memory (202 atoms): 1,460 s on 16 vCPUs (Intel Xeon)."]}